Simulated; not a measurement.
{"formula": "ReSe2Cl12", "space_group": "Fdd2", "property": "electric field gradients and quadrupole couplings", "method": {"name": "r²SCAN+rVV10", "program": "dft", "known_error": "In our tests on 74 crystals, none a known magnet or with a U, 83 quadrupole couplings lay typically 10% from the measured ones, but small ones can be far off, and in four salts with nearly degenerate d orbitals Fe's Mössbauer splittings were mostly 1.6 to 3 times too large."}, "notes": ["The gradients are for atoms at rest. Vzz is the tensor's principal value of largest size. A coupling is the size of eQVzz/h, for the isotope's tabulated quadrupole moment Q (Stone, IAEA, INDC(NDS)-0833, 2021). A site's number counts its element's sites in the structure's order. The gradients are calculated with harder PAW data than usual, which can change the gradients at elements other than Re by about a tenth.", "Spin–orbit coupling is left out, which can move the gradients at and beside Re. In our tests it moved some heavy elements' by next to nothing, and Bi's in Bi₂Se₃ by over half.", "The gradients are those of the magnetic state, whose order, uneven filling of the orbitals or slight distortion can give a site a gradient or an asymmetry that the structure's symmetry forbids. Where it makes a site's atoms differ, the largest is given. An NQR line leaves out the hyperfine field of that order, which would split it.", "The remaining notes are on the crystal's structure and ground state.", "Without a U, the gap in r²SCAN+rVV10 of a compound with moments on an open d shell can be several times too narrow.", "With spin–orbit coupling a gap in r²SCAN+rVV10 is usually too narrow, so it needn't be nearer the real one than the gap without.", "The magnetic orders were compared without spin–orbit coupling, which is strong on Re, and can change which is lowest.", "r²SCAN+rVV10 can choose the wrong magnetic order, or give one to a crystal that really has none."], "caution": "Some of these results are doubtful; see the notes after them.", "values": {"sites": {"Re": {"Vzz_1e21_V_per_m2": 1.93, "asymmetry": 0.44, "Vzz_axis": "towards a neighbouring Cl", "isotope": "187Re", "quadrupole_coupling_size_MHz": 90.4, "highest_NQR_line_MHz": 26.2}, "Se": {"Vzz_1e21_V_per_m2": -15.5, "asymmetry": 0.05}, "Cl1": {"Vzz_1e21_V_per_m2": 34.8, "asymmetry": 0.03, "isotope": "35Cl", "quadrupole_coupling_size_MHz": 68.8, "highest_NQR_line_MHz": 34.4}, "Cl2": {"Vzz_1e21_V_per_m2": -12.5, "asymmetry": 0.97, "isotope": "35Cl", "quadrupole_coupling_size_MHz": 24.6, "highest_NQR_line_MHz": 14.1}, "Cl3": {"Vzz_1e21_V_per_m2": 32.8, "asymmetry": 0.04, "isotope": "35Cl", "quadrupole_coupling_size_MHz": 64.9, "highest_NQR_line_MHz": 32.4}, "Cl4": {"Vzz_1e21_V_per_m2": -12.6, "asymmetry": 0.99, "isotope": "35Cl", "quadrupole_coupling_size_MHz": 24.9, "highest_NQR_line_MHz": 14.4}, "Cl5": {"Vzz_1e21_V_per_m2": 34.0, "asymmetry": 0.04, "isotope": "35Cl", "quadrupole_coupling_size_MHz": 67.2, "highest_NQR_line_MHz": 33.6}, "Cl6": {"Vzz_1e21_V_per_m2": 14.9, "asymmetry": 0.52, "isotope": "35Cl", "quadrupole_coupling_size_MHz": 29.4, "highest_NQR_line_MHz": 15.3}}}, "structure": {"cell": {"a": 11.461, "b": 12.486, "c": 21.237}, "sites": [["Re", "8a", 0, 0, 0], ["Se", "16b", 0.0083, 0.2211, 0.5831], ["Cl", "16b", 0.1152, 0.1655, 0.5043], ["Cl", "16b", 0.1184, 0.1545, 0.9995], ["Cl", "16b", 0.1216, 0.1609, 0.6587], ["Cl", "16b", 0.1184, 0.4236, 0.5795], ["Cl", "16b", 0.1211, 0.4065, 0.0796], ["Cl", "16b", 0.1203, 0.4195, 0.4237]], "relaxed_in": "r²SCAN+rVV10", "starting_structure": "a measured one from the Crystallography Open Database"}, "ground_state": {"method": "r²SCAN+rVV10", "program": "dft", "energy_above_hull_meV_per_atom": 0, "magnetic_order": "antiferromagnetic"}, "notes_on_the_results": {"notes": ["By Löwdin's projections, Re's d orbitals hold 5.29 electrons, and dxy + dx²−y² − (dxz + dyz)/2 − dz² is +0.02, with z along the axis of Vzz. These counts move charge from anions to cations, so they compare only between sites with like neighbours, and to about 0.03 electron. A positive imbalance makes Vzz more positive, but uneven p orbitals, which aren't counted, often outweigh it.", "Where the asymmetry is near 1, Vzz's sign and axis say little.", "The remaining notes are on the crystal's structure and ground state.", "The ground state's band edges weren't searched for again with spin–orbit coupling, so its gap with that may be too wide."]}, "run_times": {"this_property": ["r²SCAN+rVV10 single point with electric field gradients (30 atoms, 63 k-points, spin-polarised, 800 eV cutoff): 10 min on 16 vCPUs (Intel Xeon).", "r²SCAN+rVV10 single point (30 atoms, 63 k-points, spin-polarised): 3.0 min on 16 vCPUs (Intel Xeon).", "Together these used 3.5 vCPU-hours."]}}